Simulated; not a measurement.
{"formula": "ZrO2", "space_group": "P2_1/c", "property": "point defect", "of": {"defect": "C on Zr's site"}, "method": {"name": "r²SCAN supercell at one k-point, searched from several starting structures in PBEsol, relaxed in VASP, given its energies by single points in our DFT code, corrected for its size, and set against HSE06's band edges, with VASP's changes of energy in a larger supercell of 144 atoms", "program": "VASP 6.6.1 for the supercells' structures, with our DFT code for their energies, our DFT code for the band edges and the permittivity, and pydefect 0.10.1 for the correction", "known_error": "This sort of defect wasn't checked systematically, but donors' levels deeper than 0.1 eV were 0.4 eV from measured ones on average, and anion vacancies' 0.6 eV, and localised holes were up to 0.8 eV too deep; formation energies were 0.5 eV off for Schottky and Frenkel pairs, nearly all in halides, and a like calculation of neutral oxygen vacancies was 0.8 eV off; those tests had no larger supercell. All those tests but the oxygen vacancies' had VASP's energies for the supercells, and not our DFT code's. The cells weren't relaxed again in our DFT code, which would usually change the energies only slightly. A capture's relaxation and emission peak are more sensitive to that."}, "notes": ["Charges from +4 to −4 were calculated, in a supercell of 72 atoms whose images lie 9.6 Å apart. There, at one mean-value k-point, away from Γ, VASP relaxed 97 defect structures with PBEsol, and then, with r²SCAN, the best at each charge that the defect held. A relaxation stops, often at its first step in the second functional, once it is predicted to gain under 4 meV more in the first or 8 meV in the second, and that gain is counted. One that runs out of steps may have up to 50 meV left. The size correction (after Kumagai and Oba) uses a static permittivity of 17 to 23 by axis.", "The remaining notes are on the crystal's structure and ground state.", "The gap in r²SCAN is typically 20 to 30% too narrow, by our tests."], "caution": "Some of these results are doubtful; see the notes after them.", "structure": {"cell": {"a": 5.154, "b": 5.225, "c": 5.332, "beta": 99.41}, "sites": [["Zr", "4e", 0.2239, 0.0422, 0.2903], ["O", "4e", 0.0503, 0.7427, 0.5222], ["O", "4e", 0.4313, 0.1674, 0.6551]], "relaxed_in": "r²SCAN", "starting_structure": "a measured one from the Crystallography Open Database"}, "values": {"host_band_gap_eV": 5.21, "stable_charges": [4, 1, 0, -2, -3], "further_charges_may_be_stable": true, "transition_levels": [{"charges": "+4/+1", "above_valence_band_eV": null, "below_conduction_band_eV": null}, {"charges": "+1/0", "above_valence_band_eV": 0.93, "below_conduction_band_eV": 4.28, "kind": "hole localised at the defect"}, {"charges": "0/-2", "above_valence_band_eV": 4.32, "below_conduction_band_eV": 0.88}, {"charges": "-2/-3", "above_valence_band_eV": 4.67, "below_conduction_band_eV": 0.54}], "formation_energy_with_fermi_level_at_valence_band_top_eV": {"+4": -0.58, "+3": -0.01, "+2": 0.58, "+1": 0.99, "0": 1.92, "-1": 6.47, "-2": 10.57, "-3": 15.23, "-4": 20.8}, "formation_energy_with_fermi_level_in_mid_gap_eV": 1.92, "growth_for_these_energies": {"favours_the_defect": "most", "chemical_potentials_from_elements_at_0_K_eV": {"C": -1.89, "Zr": -9.03}, "in_equilibrium_with": ["solid CO₂ from the Materials Project"]}, "unpaired_electrons": {"+4": 0, "+1": 1, "0": 0, "-2": 0, "-3": 1}, "capture_of_a_carrier": {"charge_before": -2, "captures": "hole", "zero_phonon_line_eV": 4.1, "relaxation_energy_eV": 2.7, "mean_phonon_energy_meV": 50, "huang_rhys_factor": 53.5, "classical_barrier_to_nonradiative_capture_eV": 0.18, "emission_peak_if_radiative_eV": 1.4, "emission_width_at_300_K_eV": 1.0}}, "ground_state": {"method": "r²SCAN", "program": "our DFT code", "energy_above_hull_meV_per_atom": 0, "magnetic_order": "none"}, "notes_on_the_results": {"notes": ["Aligned by the mean electrostatic potential, HSE06's valence-band top lies 0.70 eV below r²SCAN's, and its conduction-band bottom 0.36 eV above r²SCAN's, whose gap is 4.15 eV with the supercell's settings. Unless it is said below, a deep level stays put while those edges move, so its depth changes by that edge's shift.", "The formation energies and levels are from single points in our DFT code with r²SCAN, at the same k-point, on the structures that VASP relaxed: the perfect cell's and the defect's at charges of +4, +3, +2, +1, 0, −1, −2, −3 and −4, and also as the trapped hole distorts it. The elements' energies are our DFT code's too, as the chemical potentials are. The structures, the spins, the orbitals that decide which states count, the changes in the larger supercell and the relaxation that follows a capture are VASP's. So are r²SCAN's own gap and band edges above, and the energy by which the perfect crystal traps a carrier, which therefore compares only roughly with the energies here.", "With r²SCAN, VASP also relaxed the states that are stable or nearly so in a larger supercell, of 144 atoms whose images lie 12.5 Å apart, and corrected them likewise. That changed their energies by +0.17 eV at +4, +0.35 eV at +3, +0.18 eV at +2, +0.08 eV at +1 with the hole trapped, +0.09 eV at 0, +0.09 eV at −1, +0.16 eV at −2, +0.10 eV at −3 and +0.14 eV at −4. The results include those changes, while the structures, the relaxation that follows a capture and any other state's energy are the first cell's. Counting from the valence-band top, the first cell alone gave (+4/+3) at 0.39 eV; (+3/+1) at 0.64 eV; (+1/0) at 0.91 eV; (0/−2) at 4.29 eV; (−2/−3) at 4.73 eV.", "The level (+4/+1) isn't settled, since if the localised hole comes out too deep, it comes out too near the valence band. The crossing (+4/0) doesn't depend on that, and lies 0.62 eV above the valence-band top. At the level (+1/0) the hole is localised on a pair of O that were 2.49 Å apart. Its energy is taken from the orbital that it empties, in the distorted cell with that orbital filled, since r²SCAN would spread it out, and moves with the valence-band top from r²SCAN to HSE06. The level (0/−2) takes more than one electron at once (negative U), and there the charge −1 lies 0.23 eV higher.", "At a charge of 0, it has 3 O at 1.28 to 1.32 Å, where Zr had 7 O at 2.05 to 2.27 Å (of which 4 O are now 3.15 to 3.36 Å away), and lies 1.3 Å off the site. At a charge of −2, it has 2 O at 1.30 Å, where Zr had 7 O at 2.05 to 2.27 Å (of which 5 O are now 2.57 to 3.75 Å away), and lies 1.5 Å off the site. At a charge of −3, with one unpaired electron and 64% of the atoms' spin on one C and one Zr, it has 2 O at 1.35 Å, where Zr had 7 O at 2.05 to 2.27 Å (of which 5 O are now 2.75 to 4.26 Å away), and lies 2.0 Å off the site. At a charge of +4, it has 3 O at 1.27 to 1.31 Å, where Zr had 7 O at 2.05 to 2.27 Å (of which 4 O are now 2.28 to 3.24 Å away), and lies 1.2 Å off the site, and one O atom has moved 1.8 Å off its site, and two O have formed a bond of 1.43 Å. At a charge of +1 the defect has the localised hole. It is shared by two O, which close from 2.49 to 2.24 Å and hold 57% and 26% of its orbital.", "At a charge of +2 it or the atoms near it can rearrange, but the best such structure that was found misses being stable by 0.11 eV where it comes nearest: it has 3 O at 1.28 to 1.31 Å, where Zr had 7 O at 2.05 to 2.27 Å (of which 4 O are now 2.73 to 3.36 Å away), and lies 1.3 Å off the site, and one O atom has moved 1.1 Å off its site, and two O have formed a bond of 1.48 Å.", "At a charge of −2 the defect can capture a hole from the valence-band top, which frees 4.10 eV. The atoms then move, by 6.3 amu^½ Å in mass-weighted distance, and give 2.70 eV to phonons, so the emission peaks at 1.40 eV. Of that relaxation, 0.27 eV is the correction for the cell's size, mostly for the ions' polarisation beyond it. The motion and its forces are only those within the cell. By the forces that set off that motion, the phonons' mean energy is 50 meV, and so the Huang–Rhys factor is 54. That makes the band 0.87 eV wide at half its height in the cold, and 1.00 eV at 300 K. The two states' parabolas cross 0.18 eV up, which is the classical barrier to capture without light. Any error in HSE06's gap passes into these energies. This capture is at the level (−1/−2), 4.10 eV above the valence-band top and 1.11 eV below the conduction-band bottom. That isn't among the levels above, since the state at a charge of −1 misses being stable by 0.23 eV where it comes nearest. In that state, with one unpaired electron and 63% of the atoms' spin on one C, it has 3 O at 1.36 to 1.39 Å, where Zr had 7 O at 2.05 to 2.27 Å (of which 4 O are now 3.02 to 3.18 Å away), and lies 1.1 Å off the site. Stiff modes rule the phonons' mean energy, so the Huang–Rhys factor is a lower bound. The hole is taken from its band's edge, though by this method it first traps itself in this crystal, by 0.38 eV, which would lower the zero-phonon line by as much. In our tests in GaN, this method's emission peaks were 0.15 to 0.9 eV too low.", "By this method a hole also traps itself in the perfect crystal, by 0.38 eV, so no more than the rest of its depth binds it to the defect.", "These numbers aren't settled, and are only for information. Counted from the valence-band top, the runs put the level (+4/+1) at 0.52 eV.", "O₂ is taken as no richer than at 1000 K and 1 bar, and all else is at 0 K. With the Fermi level less than 0.14 eV above the valence-band top, or less than 0.13 eV below the conduction-band bottom, its energy is below zero, so it would form until it had pushed the Fermi level back.", "The size correction reaches 2.4 eV in the first supercell, so the energy at a charge of −3 and −4 is less sure. At a charge of −3 it has moved so far that it is really an interstitial beside a vacancy. An electron that might trap itself beside it wasn't sought. This C has no valence electron left to give once the defect's charge is 0, so at +4 the further holes are on the host's atoms. Only the nearest neighbours are listed, so longer bonds may be left out. HSE06 often makes so wide a gap too narrow, by a few tenths of an eV or, in the widest, by over 2 eV, so levels may lie further from one edge or both than is given, and one just inside the true gap may be missed. The edges' error also passes into the formation energies of charged states, and of those with a shallow or localised carrier."]}, "run_times": {"this_property": ["Our DFT code, r²SCAN single point, 12 runs: from 8 s (12 atoms, 72 k-points) to 75 s (72 atoms, 1 k-point, spin-polarised, charged cell) on 4 vCPUs, summing to 7.8 min.", "Our DFT code, HSE06 single point with band energies (12 atoms, 40 k-points, bands at 5 k-points): 29 s on 16 vCPUs (AMD EPYC).", "Our DFT code, r²SCAN single point with band energies, 2 runs (12 atoms, 126 k-points): 7 s (bands at 4 k-points) and 22 s (bands at 16 k-points) on 4 vCPUs.", "Our DFT code, r²SCAN DFPT Γ-point phonons, permittivity and Born charges with their ground state (12 atoms, 72 k-points, further k-points of its own for the field's response): 28 s on 16 vCPUs (Intel Xeon).", "pydefect, finite-size charge corrections, 120 runs: 1 to 5 s each on 4 vCPUs (AMD EPYC), summing to 4.6 min.", "Its runs, timed or not, include those on the perfect crystal, and any on an element, but not those behind its hull of competing phases."]}}